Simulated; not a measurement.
{"formula": "Pb2UO2(PO4)2", "space_group": "P-1", "property": "spin–orbit splittings at the band edges", "method": {"name": "r²SCAN with spin–orbit coupling", "program": "dft", "known_error": "In our tests on 11 semiconductors with no atom heavier than tellurium, r²SCAN's split-off energies were typically 5% under the measured ones (in Carrier and Wei, arXiv:cond-mat/0403409), while its gaps are usually too narrow, and its spin splittings have had only one test against measurement (Sakano et al., arXiv:1205.3005)."}, "notes": ["The bands, and so the gap, were made self-consistent with spin–orbit coupling, with no atom moved.", "The crystal has an inversion, which with time reversal keeps every level twofold, so no band's spins are split.", "Coordinates of k are in the reciprocal axes of the conventional cell.", "The remaining notes are on the crystal's structure and ground state.", "Where empty 5f levels set the gap, that in r²SCAN can be far narrower than a hybrid functional's, and we haven't tested it against measurement.", "With spin–orbit coupling a gap in r²SCAN is usually too narrow, so it needn't be nearer the real one than the gap without."], "values": {"r²SCAN_gap_without_the_coupling_eV": 2.12, "r²SCAN_gap_with_the_coupling_eV": 2.0, "valence_top_at": "zone-boundary point k = (0, 0.5, 0)", "conduction_bottom_at": "near k = (0.37, 0.25, 0.62)", "valence_spin_splitting_meV": 0, "valence_spin_splitting_coefficient_α_eV_Å": 0, "conduction_spin_splitting_meV": 0, "conduction_spin_splitting_coefficient_α_eV_Å": 0}, "structure": {"cell": {"a": 6.682, "b": 6.873, "c": 10.485, "alpha": 86.09, "beta": 78.15, "gamma": 81.61}, "sites": [["Pb", "2i", 0.233, 0.45, 0.2274], ["Pb", "2i", 0.2259, 0.7993, 0.548], ["U", "2i", 0.3856, 0.1164, 0.8395], ["P", "2i", 0.1329, 0.9663, 0.1823], ["P", "2i", 0.2208, 0.3165, 0.5501], ["O", "2i", 0.0345, 0.1399, 0.851], ["O", "2i", 0.0436, 0.1601, 0.2475], ["O", "2i", 0.0923, 0.1637, 0.5205], ["O", "2i", 0.0876, 0.4829, 0.6329], ["O", "2i", 0.2651, 0.8273, 0.2659], ["O", "2i", 0.2993, 0.0046, 0.0587], ["O", "2i", 0.3371, 0.413, 0.425], ["O", "2i", 0.3569, 0.3631, 0.8921], ["O", "2i", 0.3811, 0.2048, 0.6258], ["O", "2i", 0.4272, 0.8662, 0.7881]], "relaxed_in": "r²SCAN", "starting_structure": "a measured one from the Crystallography Open Database"}, "ground_state": {"method": "r²SCAN", "program": "dft", "energy_above_hull_meV_per_atom": 0, "magnetic_order": "none"}, "notes_on_the_results": {"notes": ["Without the coupling, neither edge is a threefold level that lies clear of the other bands, so no split-off energy is given."]}, "run_times": {"this_property": ["r²SCAN+SOC single point with band energies (30 atoms, 24 k-points, with a search for the band edges over many further k-points): 44 min on 16 vCPUs (AMD EPYC)."]}}